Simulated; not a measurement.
{"formula": "Ti4MnBe3", "space_group": "P4/mmm", "property": "electric field gradients and quadrupole couplings", "method": {"name": "r²SCAN", "program": "dft", "known_error": "In our tests on 74 crystals, 83 quadrupole couplings of various elements lay typically 10% from the measured ones, and within 25% four times in five, though small ones can be far off."}, "notes": ["The gradients are for atoms at rest. Vzz is the tensor's principal value of largest size. A coupling is the size of eQVzz/h, for the isotope's tabulated quadrupole moment Q (Stone, IAEA, INDC(NDS)-0833, 2021). A site's number counts its element's sites in the structure's order."], "caution": "Some of these results are doubtful; see the notes after them.", "values": {"sites": {"Ti1": {"Vzz_1e21_V_per_m2": 0.34, "asymmetry": 0.0, "isotope": "49Ti", "quadrupole_coupling_size_MHz": 2.02, "highest_NQR_line_MHz": 0.432}, "Ti2": {"Vzz_1e21_V_per_m2": 0.1, "asymmetry": 0.0, "isotope": "49Ti", "quadrupole_coupling_size_MHz": 0.625, "highest_NQR_line_MHz": 0.134}, "Mn": {"Vzz_1e21_V_per_m2": 2.82, "asymmetry": 0.0, "Vzz_axis": "along c", "isotope": "55Mn", "quadrupole_coupling_size_MHz": 22.5, "highest_NQR_line_MHz": 6.76}, "Be1": {"Vzz_1e21_V_per_m2": 0.0}, "Be2": {"Vzz_1e21_V_per_m2": 0.0}}}, "structure": {"cell": {"a": 2.968, "c": 11.602}, "sites": [["Ti", "2g", 0, 0, 0.1218], ["Ti", "2g", 0, 0, 0.3744], ["Mn", "1c", 0.5, 0.5, 0], ["Be", "1d", 0.5, 0.5, 0.5], ["Be", "2h", 0.5, 0.5, 0.2494]], "relaxed_in": "r²SCAN", "starting_structure": "a calculated one from the Alexandria database"}, "ground_state": {"method": "r²SCAN", "program": "dft", "energy_above_hull_meV_per_atom": 12, "magnetic_order": "none"}, "notes_on_the_results": {"notes": ["By Löwdin's projections, Mn's d orbitals hold 6.01 electrons, and dxy + dx²−y² − (dxz + dyz)/2 − dz² is +0.05, with z along the axis of Vzz. These counts move charge from anions to cations, so they compare only between sites with like neighbours, and to about 0.03 electron. A positive imbalance makes Vzz more positive, but uneven p orbitals, which aren't counted, often outweigh it.", "At Be1 and Be2, Vzz is under 0.005 in size, and is counted as zero.", "At Ti1 and Ti2, a coarser mesh of k-points may change the gradient by up to a quarter, or by 0.04 × 10²¹ V/m² where it is small."]}, "run_times": {"this_property": ["r²SCAN single point with electric field gradients (8 atoms, 3,920 k-points): 11 s on 16 vCPUs (Intel Xeon).", "r²SCAN single point with electric field gradients (8 atoms, 1,800 k-points): 28 s on 4 vCPUs (Intel Xeon).", "r²SCAN single point (8 atoms, 864 k-points): 24 s on 4 vCPUs (Intel Xeon).", "Together these used 6.4 vCPU-minutes."]}}